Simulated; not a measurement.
{"formula": "Ta2Se", "space_group": "P4/nmm", "property": "band gap", "method": {"name": "HSE06, without phonons or spin–orbit coupling", "program": "dft", "known_error": "In our tests HSE06 closed several narrow gaps, of up to 0.3 eV, and an optical one of 0.75 eV. A zero can also be false where the real crystal has a lower symmetry."}, "notes": ["The calculation keeps the crystal's symmetry, so it could miss a gap that needs orbitals or charges to order, or atoms to pair."], "caution": "The crystal's structure or ground state is in some doubt; see the notes after the results.", "values": {"band_gap_eV": 0.0, "band_gap_with_spin_orbit_eV": null}, "measured": ["Measured: band gap 0 eV (a metal, no gap)."], "structure": {"origin_choice": 2, "cell": {"a": 3.367, "c": 9.984}, "sites": [["Ta", "2c", 0.25, 0.25, 0.0763], ["Ta", "2c", 0.25, 0.25, 0.7605], ["Se", "2c", 0.25, 0.25, 0.3605]], "relaxed_in": "r²SCAN+rVV10", "starting_structure": "a measured one from the Crystallography Open Database"}, "ground_state": {"method": "r²SCAN+rVV10", "program": "dft", "energy_above_hull_meV_per_atom": 0, "band_gap_eV": 0.0, "band_gap_with_spin_orbit_eV": 0.0, "magnetic_order": "none"}, "notes_on_the_results": {"notes": ["HSE06 with spin–orbit coupling wasn't run, since so plain a metal would have no gap with it either.", "The remaining notes are on the crystal's structure and ground state.", "Learned potentials relaxed some other structures of this formula and put them higher, and DFT didn't calculate them, so one may still be lower."]}, "run_times": {"this_property": ["HSE06 single point with band energies (6 atoms, 128 k-points, bands at 11 k-points): 74 s on 16 vCPUs (AMD EPYC).", "HSE06 single point (6 atoms, 128 k-points): 11 s on 16 vCPUs (AMD EPYC).", "Together these used 23 vCPU-minutes."]}}